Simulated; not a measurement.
{"formula": "MgAl2Se4", "space_group": "R-3m", "property": "band gap", "method": {"name": "HSE06, without phonons or spin–orbit coupling, but for the values that name the coupling", "program": "dft", "known_error": "In our tests on 150 semiconductors to which it gave 1 to 4 eV, HSE06 missed the measured gap by 0.3 eV on average, and was up to about 1 eV too narrow in ionic ones."}, "notes": ["The change that spin–orbit coupling makes to the gap is from HSE06 made self-consistent with it.", "In our tests on 16 gaps under 4 eV, HSE06 with the coupling was 0.2 eV narrower than measured on average, and it can be 1 eV narrower in an ionic crystal."], "caution": "The crystal's structure or ground state is in some doubt; see the notes after the results.", "structure": {"cell": {"a": 3.875, "c": 38.686}, "sites": [["Mg", "3a", 0, 0, 0], ["Al", "6c", 0, 0, 0.2372], ["Se", "6c", 0, 0, 0.1234], ["Se", "6c", 0, 0, 0.2962]], "relaxed_in": "r²SCAN+rVV10", "starting_structure": "a calculated one from the Materials Project"}, "values": {"band_gap_eV": 2.09, "gap_type": "direct", "valence_top_at": "Γ", "conduction_bottom_at": "Γ", "least_direct_gap_eV": 2.09, "band_gap_with_spin_orbit_eV": 1.94, "least_direct_gap_with_spin_orbit_eV": 1.94}, "ground_state": {"method": "r²SCAN+rVV10", "program": "dft", "energy_above_hull_meV_per_atom": 23, "band_gap_eV": 1.75, "magnetic_order": "none"}, "notes_on_the_results": {"notes": ["The remaining notes are on the crystal's structure and ground state.", "The crystal lies 23 meV per atom above another structure of this formula, one built by analogy with a form of ZnAl₂Se₄, in space group I-4."]}, "run_times": {"this_property": ["HSE06 single point with band energies (7 atoms, 64 k-points, bands at 2 k-points): 18 s on 16 vCPUs (AMD EPYC).", "r²SCAN+SOC single point with band energies (7 atoms, 49 k-points, with a search for the band edges): 31 s on 16 vCPUs (AMD EPYC).", "HSE06+SOC single point (7 atoms, 64 k-points): 60 s on 16 vCPUs (AMD EPYC).", "r²SCAN single point, 2 runs (7 atoms): 2 s (64 k-points) and 4 s (256 k-points) on 4 vCPUs (AMD EPYC).", "r²SCAN single point with band energies, 2 runs (7 atoms, 64 k-points): 2 s (bands at 3 k-points) and 4 s (bands at 59 k-points) on 4 vCPUs (AMD EPYC).", "Together these used 30 vCPU-minutes."]}}